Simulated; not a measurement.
{"formula": "Cs2Fe2P3O8F7", "space_group": "Aea2", "property": "electronic permittivity and Born charges", "method": {"name": "HSE06 perturbation theory, with the ions held, on the structure from r²SCAN+U (U = 2.5 eV on Fe), in its magnetic order", "program": "dft", "known_error": "In our tests of HSE06 on 15 magnetic insulators, beside four in which it gave no value or didn't finish, the electronic permittivity was typically 6% from the measured one, and no crystal's mean error was much over 10%, except in two compounds of Eu, whose values were 20 and 51% too high."}, "notes": ["The indices and the reflectance, at normal incidence, hold well below the gap and above the vibrations, and the polarisability is by Clausius and Mossotti's relation. A single permittivity is a mean over directions, and the single index and the reflectance follow from the mean electronic permittivity. The principal indices are listed lowest first, and the birefringence is their spread.", "Tensors have x along a and y in the plane of a and b, and a Born tensor is that of the atom at its site's listed position, with a row for each direction of the field. An element's sites are numbered in the structure's order.", "The structure's stability wasn't tested in HSE06.", "The remaining notes are on the crystal's structure and ground state.", "In our tests on oxides, the gap in r²SCAN with a U missed measured ones by 0.5 eV on average, and was about as often too wide as too narrow.", "r²SCAN+U can choose the wrong magnetic order, or give one to a crystal that really has none."], "values": {"electronic_permittivity": 2.39, "refractive_index": 1.55, "principal_refractive_indices": [1.503, 1.566, 1.57], "birefringence": 0.067, "reflectance_below_the_gap": 0.046, "electronic_polarisability_Å3_per_formula_unit": 26.4, "electronic_permittivity_tensor": [[2.46, 0, 0], [0, 2.45, 0], [0, 0, 2.26]], "born_charges_e": [{"site": "Cs", "mean": 1.34, "tensor": [[1.31, -0.02, 0.09], [-0.01, 1.21, 0.02], [0.14, 0.02, 1.5]]}, {"site": "Fe", "mean": 3.67, "tensor": [[3.99, 0.25, -0.1], [0.08, 3.96, 0.17], [0.13, 0.01, 3.07]]}, {"site": "P1", "mean": 3.44, "tensor": [[2.93, -0.54, 0], [-0.21, 3.67, 0], [0, 0, 3.74]]}, {"site": "P2", "mean": 3.78, "tensor": [[4.42, 0.13, -0.07], [-0.32, 4.16, -0.68], [-0.01, 0.04, 2.75]]}, {"site": "O1", "mean": -1.47, "tensor": [[-0.96, 0.32, -0.23], [0.26, -1.72, 0.54], [-0.21, 0.58, -1.74]]}, {"site": "O2", "mean": -1.76, "tensor": [[-2.47, -0.9, 0.33], [-0.79, -1.76, 0.49], [0.18, 0.29, -1.07]]}, {"site": "O3", "mean": -1.8, "tensor": [[-1.43, 0.68, 0.1], [0.77, -3.04, -0.09], [0.09, -0.16, -0.93]]}, {"site": "O4", "mean": -1.8, "tensor": [[-3.09, -0.52, 0.39], [-0.65, -1.37, 0.15], [0.28, 0.02, -0.94]]}, {"site": "F1", "mean": -1.33, "tensor": [[-1.1, 0.53, 0], [0.46, -2.03, 0], [0, 0, -0.87]]}, {"site": "F2", "mean": -1.13, "tensor": [[-0.99, 0.02, -0.07], [0.04, -0.84, 0.04], [-0.14, 0.07, -1.56]]}, {"site": "F3", "mean": -0.91, "tensor": [[-1.02, 0.01, 0.5], [-0.05, -0.63, 0.07], [0.6, 0.07, -1.07]]}, {"site": "F4", "mean": -0.98, "tensor": [[-0.69, 0.02, 0.08], [0.05, -0.8, -0.21], [0.06, -0.27, -1.44]]}]}, "structure": {"cell": {"a": 11.786, "b": 8.37, "c": 14.15}, "sites": [["Cs", "8b", 0.161, 0.1309, 0], ["Fe", "8b", 0.0653, 0.2856, 0.3115], ["P", "4a", 0, 0, 0.626], ["P", "8b", 0.1704, 0.421, 0.7686], ["O", "8b", 0.0191, 0.3468, 0.1755], ["O", "8b", 0.0892, 0.3146, 0.822], ["O", "8b", 0.1316, 0.0918, 0.2559], ["O", "8b", 0.2098, 0.4103, 0.3049], ["F", "4a", 0, 0, 0.8483], ["F", "8b", 0.0907, 0.2601, 0.441], ["F", "8b", 0.0994, 0.0178, 0.5551], ["F", "8b", 0.1758, 0.356, 0.6637]], "relaxed_in": "r²SCAN+U (U = 2.5 eV on Fe)", "starting_structure": "a calculated one from the Materials Project"}, "ground_state": {"method": "r²SCAN+U", "program": "dft", "energy_above_hull_meV_per_atom": 10, "magnetic_order": "antiferromagnetic"}, "run_times": {"this_property": ["HSE06 single point (44 atoms, 4 k-points, spin-polarised): 79 s on 16 vCPUs (Intel Xeon).", "HSE06 DFPT permittivity and Born charges with their ground state (44 atoms, 4 k-points, further k-points of its own for the field's response, spin-polarised): 14 min on 32 vCPUs (Intel Xeon).", "Together these used 8.0 vCPU-hours."]}}